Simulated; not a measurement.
{"formula": "CoCl2", "space_group": "R-3m", "property": "the paramagnet's gap, local moments and mass enhancement, from its d electrons' repulsion", "method": {"name": "DFT+DMFT, starting from the crystal as relaxed in r²SCAN+U+rVV10 (U = 2.3 eV on Co)", "program": "w2dynamics 1.1.5; Quantum ESPRESSO 7.5; TRIQS 4.0.2", "settings": {"double_counting": "following", "bands": "pbesol", "kelvin": 600, "anion_u": true}, "run_in": "PBEsol+DMFT at 600 K", "by_quantity": ["band gap: PBEsol+DMFT at 600 K, paramagnetic"], "in_general": "Dynamical mean-field theory solves open d shells' density–density repulsion by quantum Monte Carlo, without magnetic order, spin–orbit coupling or correlations between atoms. It starts from DFT, with a fixed U lowering anions' p levels. U is from linear response (±0.5 eV), and J 70% of the atom's. Gaps are mostly within 1 eV of measurement (Fe₂O₃'s is nearly doubled), γ within about threefold. Some Mott insulators stay metallic. This calculation starts from PBEsol's bands. In our tests its gaps on r²SCAN's and PBEsol's bands differed by up to about 0.8 eV, either way. On r²SCAN's its γ was lower in 9 of 10 metals, typically by 15%, and so further below measurement in 8. On r²SCAN's bands over a third of the high-spin oxides of Mn, Fe and Co didn't settle, and so got no values. On PBEsol's, the fluoride MnF₂'s gap is 2 to 4 eV too narrow. Quantum ESPRESSO gives the bands and U. TRIQS gives the orbitals and lattice sums, and w2dynamics the Monte Carlo, which TRIQS repeats. Our own scripts run the loop, fit the self-energy, and derive gaps, masses and γ.", "caveats": ["A broad band may give none, though it holds many states. The gap is found from a self-energy that is continued from imaginary frequencies, so gaps that differ by under about 0.4 eV may differ only by noise.", "Hund's coupling, the double counting and the use of a U on anions were chosen here to suit measured gaps, masses and heat capacities, perhaps including this crystal's."]}, "notes": ["DFT+DMFT of the paramagnet at 600 K, by w2dynamics and TRIQS on Quantum ESPRESSO's PBEsol bands without spin. The p levels are lowered by a fixed U, from linear response in other compounds: 4 eV on Cl. The d shells have U from linear response and J at 70% of the free atom's: 7.6 and 0.88 eV for Co."], "structure": {"cell": {"a": 3.555, "c": 17.177}, "sites": [["Co", "3a", 0, 0, 0], ["Cl", "6c", 0, 0, 0.2559]], "relaxed_in": "r²SCAN+U+rVV10 (U = 2.3 eV on Co)", "starting_structure": "a measured one from the Crystallography Open Database"}, "values": {"paramagnet's_state_by_DMFT_(insulator_semimetal_bad_metal_damped_metal_or_Fermi_liquid)": "insulator", "paramagnet's_gap_by_DMFT_in_eV": 4.2, "magnetic_ions'_share_of_the_states_at_the_poorer_edge_of_the_gap_by_DMFT_taken_as_0_if_there_is_no_gap_or_a_wide_band_sets_it_in_%": 67, "mass_enhancement_by_DMFT": null, "electronic_heat_capacity_coefficient_γ_by_DMFT_per_formula_unit_in_mJ/(mol_K²)": null, "paramagnet's_largest_lasting_local_moment_along_one_axis_by_DMFT_in_μB": 2.9, "largest_instantaneous_local_moment_along_one_axis_by_DMFT_in_μB": 2.9}, "notes_on_the_results": {"notes": ["The paramagnet is an insulator, with a gap of 4.2 eV, where the bands have none. In their nearest 0.5 eV, the main bodies of states are 67% Co d on the filled side and 98% Co d on the empty one. Most estimates of the gap, from different parts of the samples, lie between 4.0 and 4.5 eV.", "Co's d shell holds 7.11 electrons with its share of the bonds (7.62 in the bands), and that number fluctuates by ±0.35. Electrons in each orbital, lowest level first (x lies along a, and z at right angles to a and b): t₂g 1.77 × 2; t₂g (dz²) 1.44; eg 1.07 × 2. The chains stayed in several orbital configurations, so these are rough.", "Co's moment is 2.90 μB at any instant, as a root mean square along one axis, and 2.88 μB of that lasts rather than being screened. Its d states peak at about −3.1 and +2.6 eV from the middle of the gap. Peaks that lie over 1 eV away are rough, and may merge. A broad band may give none, though it holds many states. The gap is found from a self-energy that is continued from imaginary frequencies, so gaps that differ by under about 0.4 eV may differ only by noise."]}, "run_times": {"this_calculation": ["Quantum ESPRESSO, DFPT@PBEsol linear-response Hubbard U with its ground state (3 atoms, 1 perturbed atom, coarse k- and q-meshes): 1.9 min on 16 vCPUs (AMD EPYC)."]}}